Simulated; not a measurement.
{"series": "Hyperfine couplings: oxygen vacancies in amorphous In–Zn oxide (In:Zn = 2:1)", "what_changes": "the site", "about": "These values are gathered from the members' own records, and the series may have further members that aren't given here. A pair of members is compared in the methods that have both. The methods disagree on it if two put it in opposite orders, each by more than any stated margin, and it's otherwise too close to tell if one is within that margin. Signs are counted likewise. A percentage is null where the mean size is within the margin. Agreement between methods doesn't show that they're right.", "quantities": [{"quantity": "the standard deviation of the whole ESR pattern at charge +1, in mT", "methods_and_checks": ["Plane-wave PAW DFT in VASP 6.6.1, with the potentials In_d, Ga_d_GW, Zn, O and H, at 450 eV, in a periodic amorphous cell of about 72 metal atoms, made self-consistent at the one k-point (¼, ¼, ¼). Each run begins with a rough one in PBEsol, which in a charged cell gives a BRMIX warning, as it starts from neutral atoms. Every run is a single point at a structure that r²SCAN relaxed in our DFT code, in a cell that a learned potential had quenched. A defect's structure is a minimum from a search about one site. It needn't be the lowest there, nor its charge the stable one. The cell has one defect for about 100 O, and a uniform background cancels any charge. Its O are matched to the perfect film's by the least movement, which also names any vacant site, and a distance from the defect is from the nearest of that site and its H. r²SCAN and LAK are meta-GGAs, and HSE06 is a screened hybrid. A hyperfine coupling, as ESR or ENDOR sees it, is between the cell's one unpaired electron and a nucleus, with the atoms at rest, scalar relativity and no spin–orbit coupling. It has an isotropic (Fermi contact) part and a dipolar one, and its principal values include both. The core's polarisation is included for O, and left out for the metals. The nuclear g-factors are 5.586 for ¹H, −0.758 for ¹⁷O, 1.231 for ¹¹⁵In, 1.344 for ⁶⁹Ga and 0.350 for ⁶⁷Zn, from PySCF's table. An atom's spin is that within its own sphere, so the atoms' spins add up to less than one, and H's small sphere holds only about 37% of a neutral H atom's. The spread is the share of the atoms over which the spin lies, by the participation ratio of their spins' sizes. The pattern's standard deviation is that in field of all the ESR lines together, resolved splittings included, from the couplings of all the cell's In, Ga and H, taken as those isotopes, over all directions, at a g of 2 and in a much greater field. It isn't one line's width, and where one nucleus gives most of it, ESR may see separate lines. In, Ga and Zn count as bonded to O within 2.65, 2.35 and 2.5 Å, and to H within 2.45, 2.2 and 2.25, and H to O within 1.3. Such a form is almost never the stable one, and many sites have none. Of about 2,100, 99% lay over the mean of the two neighbouring charges in HSE06, and a neutral H atom by 1.7 to 3.2 eV. In eight small radicals in r²SCAN, each element's largest principal values were on average within 3% of those of PySCF with all electrons. In another, whose spin lies in a p orbital of O, r²SCAN's isotropic part there was 50% too large, and HSE06's 4%. At a Zn with spin in its d shell, the core's term that is left out can exceed the isotropic coupling. In six defects' cells in r²SCAN, four k-points moved the largest isotropic coupling by at most 3%, though in three the gap closed, so a larger cell, which wasn't tried, might not hold the electron so. LAK's and HSE06's values are at r²SCAN's structure, and would differ at their own. No second code has repeated a film. Against the largest principal values at ten nuclei, of interstitial Zn in ZnSe, H in CaF₂, muonium in MgO and the radicals ZnH, GaO and InO, HSE06's median miss was 5%, with eight within 30%, which passes our bars of 15% and three quarters. r²SCAN's was 5%, and LAK's 6%. But the only Ga and In among them, in GaO and InO, were 46 and 68% too small in HSE06, 30 and 44% in r²SCAN, and 10 and 12% in LAK. We found no measured coupling of a vacancy, or in a film."], "members": [{"member": "cell 1, site 108", "note": "Its form is shallow in r²SCAN, and may ionise in a larger cell."}, {"member": "cell 1, site 95", "note": "Its form is shallow in r²SCAN, and may ionise in a larger cell."}, {"member": "cell 3, site 109", "note": "Its form is shallow in r²SCAN, and may ionise in a larger cell."}, {"member": "cell 4, site 144", "note": "Its form is shallow in r²SCAN, and may ionise in a larger cell.", "r²SCAN": 374.2, "LAK": 390.6, "HSE06": 409.8}, {"member": "cell 5, site 156", "note": "Its form is shallow in r²SCAN, and may ionise in a larger cell. Its form relaxes to another structure in HSE06.", "r²SCAN": 399.2, "LAK": 417.0, "HSE06": 428.4}, {"member": "cell 6, site 112", "note": "Its form is shallow in r²SCAN, and may ionise in a larger cell. Its form relaxes to another structure in HSE06.", "r²SCAN": 214.2, "LAK": 219.9, "HSE06": 232.9}, {"member": "cell 6, site 154", "note": "Its form is shallow in r²SCAN, and may ionise in a larger cell.", "r²SCAN": 367.2, "LAK": 383.0, "HSE06": 401.8}, {"member": "cell 6, site 77", "r²SCAN": 235.1, "LAK": 234.7, "HSE06": 262.7}, {"member": "cell 7, site 121", "note": "Its form is shallow in r²SCAN, and may ionise in a larger cell. Its form relaxes to another structure in HSE06.", "r²SCAN": 414.7, "LAK": 435.6, "HSE06": 444.9}, {"member": "cell 8, site 73", "r²SCAN": 397.7, "LAK": 422.4, "HSE06": 425.4}, {"member": "cell 8, site 97", "note": "Its form is shallow in r²SCAN, and may ionise in a larger cell.", "r²SCAN": 239.1, "LAK": 249.4, "HSE06": 271.4}]}, {"quantity": "¹¹⁵In's isotropic coupling at the metal with the most spin at charge +1, in MHz", "methods_and_checks": ["Plane-wave PAW DFT in VASP 6.6.1, with the potentials In_d, Ga_d_GW, Zn, O and H, at 450 eV, in a periodic amorphous cell of about 72 metal atoms, made self-consistent at the one k-point (¼, ¼, ¼). Each run begins with a rough one in PBEsol, which in a charged cell gives a BRMIX warning, as it starts from neutral atoms. Every run is a single point at a structure that r²SCAN relaxed in our DFT code, in a cell that a learned potential had quenched. A defect's structure is a minimum from a search about one site. It needn't be the lowest there, nor its charge the stable one. The cell has one defect for about 100 O, and a uniform background cancels any charge. Its O are matched to the perfect film's by the least movement, which also names any vacant site, and a distance from the defect is from the nearest of that site and its H. r²SCAN and LAK are meta-GGAs, and HSE06 is a screened hybrid. A hyperfine coupling, as ESR or ENDOR sees it, is between the cell's one unpaired electron and a nucleus, with the atoms at rest, scalar relativity and no spin–orbit coupling. It has an isotropic (Fermi contact) part and a dipolar one, and its principal values include both. The core's polarisation is included for O, and left out for the metals. The nuclear g-factors are 5.586 for ¹H, −0.758 for ¹⁷O, 1.231 for ¹¹⁵In, 1.344 for ⁶⁹Ga and 0.350 for ⁶⁷Zn, from PySCF's table. An atom's spin is that within its own sphere, so the atoms' spins add up to less than one, and H's small sphere holds only about 37% of a neutral H atom's. The spread is the share of the atoms over which the spin lies, by the participation ratio of their spins' sizes. The pattern's standard deviation is that in field of all the ESR lines together, resolved splittings included, from the couplings of all the cell's In, Ga and H, taken as those isotopes, over all directions, at a g of 2 and in a much greater field. It isn't one line's width, and where one nucleus gives most of it, ESR may see separate lines. In, Ga and Zn count as bonded to O within 2.65, 2.35 and 2.5 Å, and to H within 2.45, 2.2 and 2.25, and H to O within 1.3. Such a form is almost never the stable one, and many sites have none. Of about 2,100, 99% lay over the mean of the two neighbouring charges in HSE06, and a neutral H atom by 1.7 to 3.2 eV. In eight small radicals in r²SCAN, each element's largest principal values were on average within 3% of those of PySCF with all electrons. In another, whose spin lies in a p orbital of O, r²SCAN's isotropic part there was 50% too large, and HSE06's 4%. At a Zn with spin in its d shell, the core's term that is left out can exceed the isotropic coupling. In six defects' cells in r²SCAN, four k-points moved the largest isotropic coupling by at most 3%, though in three the gap closed, so a larger cell, which wasn't tried, might not hold the electron so. LAK's and HSE06's values are at r²SCAN's structure, and would differ at their own. No second code has repeated a film. Against the largest principal values at ten nuclei, of interstitial Zn in ZnSe, H in CaF₂, muonium in MgO and the radicals ZnH, GaO and InO, HSE06's median miss was 5%, with eight within 30%, which passes our bars of 15% and three quarters. r²SCAN's was 5%, and LAK's 6%. But the only Ga and In among them, in GaO and InO, were 46 and 68% too small in HSE06, 30 and 44% in r²SCAN, and 10 and 12% in LAK. We found no measured coupling of a vacancy, or in a film."], "members": [{"note": "Its form is shallow in r²SCAN, and may ionise in a larger cell."}, {"member": "cell 1, site 95, In 25 (3 O)", "note": "Its form is shallow in r²SCAN, and may ionise in a larger cell."}, {"note": "Its form is shallow in r²SCAN, and may ionise in a larger cell."}, {"member": "cell 4, site 144, In 40 (4 O)", "note": "Its form is shallow in r²SCAN, and may ionise in a larger cell.", "r²SCAN": 3622.0, "LAK": 3789.0, "HSE06": 3970.0}, {"member": "cell 5, site 156, In 31 (4 O)", "note": "Its form is shallow in r²SCAN, and may ionise in a larger cell. Its form relaxes to another structure in HSE06.", "r²SCAN": 3884.0, "LAK": 4060.0, "HSE06": 4169.0}, {"member": "cell 6, site 112, In 5 (4 O)", "note": "Its form is shallow in r²SCAN, and may ionise in a larger cell. Its form relaxes to another structure in HSE06.", "r²SCAN": 1983.0, "LAK": 2076.0, "HSE06": 2163.0}, {"member": "cell 6, site 154, In 2 (4 O)", "note": "Its form is shallow in r²SCAN, and may ionise in a larger cell.", "r²SCAN": 3512.0, "LAK": 3679.0, "HSE06": 3843.0}, {"member": "cell 6, site 77, In 41 (4 O)", "r²SCAN": 2287.0, "LAK": 2283.0, "HSE06": 2556.0}, {"member": "cell 7, site 121, In 33 (4 O)", "note": "Its form is shallow in r²SCAN, and may ionise in a larger cell. Its form relaxes to another structure in HSE06.", "r²SCAN": 4033.0, "LAK": 4241.0, "HSE06": 4328.0}, {"member": "cell 8, site 73, In 28 (3 O)", "r²SCAN": 3873.0, "LAK": 4113.0, "HSE06": 4142.0}, {"member": "cell 8, site 97, In 32 (4 O)", "note": "Its form is shallow in r²SCAN, and may ionise in a larger cell.", "r²SCAN": 2166.0, "LAK": 2288.0, "HSE06": 2457.0}]}]}